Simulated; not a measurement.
{"formula": "Mn2CrTaO6", "space_group": "R3", "property": "phonon spectrum", "method": {"name": "harmonic phonons by finite displacements in r²SCAN+U", "program": "The DFT code for the forces and phonopy 4.13 for the interpolation, with our own scripts for the force constants and sums", "known_error": "In our tests of r²SCAN on magnetic insulators, mostly with a U, the highest optical frequency at Γ, without any longitudinal shift, was typically 1% from the measured one and at worst 35% (17 crystals), and the entropy, which lacks the spins' part, up to 22% too low (4)."}, "notes": ["The force constants are from frozen waves at 4 distinct wavevectors, on a superlattice that is at least 10 Å across.", "The LO–TO splitting is from Born charges and ε∞ found by perturbation theory with PBEsol+U, on the crystal as relaxed in PBEsol+U, with a U of 2.8 eV on Cr and 3.9 eV on Mn, so the longitudinal modes and the highest frequency are less sure than the rest.", "The optical frequencies at Γ are without the shift of the longitudinal modes.", "The sums over the modes are given whether or not the crystal survives to each temperature, and leave out anharmonicity, thermal expansion and the spins' part.", "An instability between the calculated wavevectors could be missed, as could a weak one to a uniform strain.", "The Debye temperature is that of a Debye spectrum with the same mean frequency, and can lie far from the usual one, which rests on the sound waves.", "The dispersion's lines are in the reciprocal axes of the conventional cell, and run from Γ up to the wave that doubles the primitive cell. A point with * is interpolated, which is least sure for the lowest branches, and can make a real mode imaginary. At ζ = 0 the longitudinal modes have their shift for that direction.", "Wavevectors q are in the reciprocal axes of the conventional cell.", "The values leave out spin–orbit coupling.", "The remaining notes are on the crystal's structure and ground state.", "In our tests on oxides, the gap in r²SCAN with a U missed measured ones by 0.5 eV on average, and was about as often too wide as too narrow.", "r²SCAN+U can choose the wrong magnetic order, or give one to a crystal that really has none."], "values": {"has_imaginary_modes": false, "highest_frequency_cm-1": 798, "optical_frequencies_at_gamma_cm-1": [116, 162, 162, 168, 190, 190, 239, 239, 247, 247, 256, 318, 318, 339, 386, 393, 393, 402, 470, 470, 479, 531, 559, 559, 608, 608, 795], "highest_longitudinal_frequency_at_gamma_cm-1": 798, "frequencies_at_zone_boundary_cm-1": {"q = (0, 1/2, 1)": [83, 97, 111, 137, 141, 163, 170, 179, 204, 227, 248, 259, 272, 289, 309, 325, 340, 383, 402, 424, 433, 448, 486, 510, 533, 543, 558, 619, 726, 782], "q = (1/2, 0, 1/2)": [88, 98, 108, 119, 139, 168, 196, 201, 209, 214, 240, 257, 259, 289, 317, 335, 337, 368, 388, 398, 440, 463, 489, 521, 551, 572, 582, 612, 728, 789], "q = (0, 0, 3/2)": [100, 100, 100, 136, 136, 148, 199, 225, 225, 232, 232, 264, 264, 271, 325, 325, 349, 374, 414, 414, 456, 459, 459, 501, 564, 564, 600, 600, 730, 791]}, "dispersion_cm-1": {"(ζ, 0, 0)": {"ζ = 0": [0, 0, 0, 116, 162, 167, 168, 190, 191, 239, 241, 247, 256, 271, 318, 324, 339, 386, 393, 402, 460, 470, 479, 512, 531, 559, 600, 608, 716, 795], "ζ = 3/4*": [88, 98, 106, 127, 151, 159, 186, 200, 211, 224, 232, 261, 278, 290, 319, 322, 344, 375, 398, 411, 435, 459, 489, 505, 543, 566, 589, 604, 730, 787], "ζ = 3/2": [83, 97, 111, 137, 141, 163, 170, 179, 204, 227, 248, 259, 272, 289, 309, 325, 340, 383, 402, 424, 433, 448, 486, 510, 533, 543, 558, 619, 726, 782]}, "(ζ, ζ, 0)": {"ζ = 0": [0, 0, 0, 116, 162, 167, 168, 190, 191, 239, 241, 247, 256, 271, 318, 324, 339, 386, 393, 402, 460, 470, 479, 512, 531, 559, 600, 608, 716, 795], "ζ = 1/3*": [90, 106, 108, 123, 144, 156, 167, 194, 211, 226, 243, 260, 274, 297, 305, 330, 351, 368, 395, 407, 439, 448, 493, 511, 539, 552, 576, 613, 731, 784], "ζ = 1/2": [83, 97, 111, 137, 141, 163, 170, 179, 204, 227, 248, 259, 272, 289, 309, 325, 340, 383, 402, 424, 433, 448, 486, 510, 533, 543, 558, 619, 726, 782]}, "(0, 0, ζ)": {"ζ = 0": [0, 0, 0, 116, 162, 162, 189, 190, 190, 239, 239, 247, 247, 313, 318, 318, 382, 388, 393, 393, 416, 470, 470, 486, 559, 559, 608, 608, 710, 798], "ζ = 3/4*": [67, 69, 104, 115, 141, 155, 185, 211, 215, 228, 233, 255, 263, 295, 322, 322, 358, 385, 397, 404, 441, 464, 468, 493, 555, 562, 603, 611, 719, 796], "ζ = 3/2": [100, 100, 100, 136, 136, 148, 199, 225, 225, 232, 232, 264, 264, 271, 325, 325, 349, 374, 414, 414, 456, 459, 459, 501, 564, 564, 600, 600, 730, 791]}}, "density_of_states": {"bin_width_cm-1": 40, "percent_of_modes": [0, 1, 9, 7, 9, 9, 7, 7, 7, 6, 5, 6, 6, 5, 5, 3, 0, 0, 3, 3]}, "mean_frequency_cm-1": 348, "mean_frequency_by_element_cm-1": {"Mn": 186, "Cr": 310, "Ta": 173, "O": 438}, "debye_temperature_of_the_mean_frequency_K": 667, "widest_gap_cm-1": 91, "branch_groups": [{"branches": 24, "range_cm-1": [0, 521], "kinetic_energy_percent": {"O": 51, "Mn": 25, "Ta": 12, "Cr": 12}}, {"branches": 4, "range_cm-1": [531, 619], "kinetic_energy_percent": {"O": 97}}, {"branches": 1, "range_cm-1": [710, 733], "kinetic_energy_percent": {"O": 94}}, {"branches": 1, "range_cm-1": [780, 798], "kinetic_energy_percent": {"O": 98}}], "zero_point_energy_meV_per_atom": 64.7, "vibrational_free_energy_meV_per_atom": {"50 K": 65, "100 K": 63, "200 K": 54, "298 K": 38, "600 K": -48, "1000 K": -219}, "vibrational_entropy_J_per_K_mol_atoms": {"50 K": 1.0, "100 K": 4.4, "200 K": 12.4, "298 K": 19.4, "600 K": 34.5, "1000 K": 46.7}, "isochoric_heat_capacity_J_per_K_mol_atoms": {"50 K": 2.6, "100 K": 7.8, "200 K": 15.4, "298 K": 19.3, "600 K": 23.2, "1000 K": 24.3}, "isochoric_specific_heat_at_298_K_J_per_g_K": 0.441, "mean_on_site_force_constant_N_per_m": {"Mn": 137, "Cr": 331, "Ta": 461, "O": 208}, "rms_displacement_along_one_axis_at_298_K_Å": {"Mn": 0.082, "Cr": 0.055, "Ta": 0.056, "O": 0.076}, "rms_displacement_along_one_axis_at_0_K_Å": {"Mn": 0.045, "Cr": 0.035, "Ta": 0.027, "O": 0.055}, "rms_displacement_by_axis_at_298_K_Å": {"Mn": {"c": 0.095, "perpendicular to c": 0.075}, "Cr": {"c": 0.057, "perpendicular to c": 0.054}, "Ta": {"c": 0.056, "perpendicular to c": 0.055}, "O": {"c": 0.081, "perpendicular to c": 0.073}}}, "structure": {"cell": {"a": 5.252, "c": 13.742}, "sites": [["Mn", "3a", 0, 0, 0], ["Mn", "3a", 0, 0, 0.493], ["Cr", "3a", 0, 0, 0.7157], ["Ta", "3a", 0, 0, 0.2176], ["O", "9b", 0.0571, 0.3426, 0.2915], ["O", "9b", 0.0588, 0.7135, 0.7915]], "relaxed_in": "r²SCAN+U (U = 1.7 eV on Mn and 1 eV on Cr)", "starting_structure": "a calculated one from the Alexandria database"}, "ground_state": {"method": "r²SCAN+U", "program": "dft", "energy_above_hull_meV_per_atom": 44, "magnetic_order": "antiferromagnetic"}, "notes_on_the_results": {"notes": ["The zone's boundary is listed only where a wave doubles the cell. The softest mode there has 51% of its kinetic energy on Ta, 33% on Mn and 11% on O. Mn moves furthest.", "The forces are those of its calculated antiferromagnetic order at 0 K."]}, "run_times": {"this_property": ["r²SCAN+U single point, 93 runs (spin-polarised): from 13 s (20 atoms, 100 k-points) to 1.8 min (40 atoms, 50 k-points) on 16 vCPUs, summing to 83 min.", "PBEsol+U single point (20 atoms, 49 k-points, spin-polarised): 15 s on 4 vCPUs (AMD EPYC).", "PBEsol+U single point (20 atoms, 196 k-points, spin-polarised): 10 s on 16 vCPUs (AMD EPYC).", "PBEsol+U relaxation (20 atoms, 49 k-points, spin-polarised, 6 steps): 14 s on 16 vCPUs (AMD EPYC).", "PBEsol+U single point with band energies, 4 runs (20 atoms, 196 k-points, spin-polarised): from 10 s (bands at 15 k-points) to 20 s (bands at 30 k-points) on 16 vCPUs, summing to 60 s.", "PBEsol+U DFPT permittivity and Born charges with their ground state (20 atoms, 75 k-points, further k-points of its own for the field's response, spin-polarised): 33 s on 16 vCPUs (AMD EPYC).", "phonopy, phonon spectrum and thermal properties from given force constants (10 atoms): 6 s on 4 vCPUs (AMD EPYC).", "phonopy, phonon density of states from given force constants (10 atoms): 3 s on 4 vCPUs (AMD EPYC).", "phonopy, phonon dispersion from given force constants (10 atoms): 1 s on 4 vCPUs (AMD EPYC).", "Together these used 23 vCPU-hours."]}}